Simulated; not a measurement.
{"formula": "MnMoO4", "space_group": "P2/c", "property": "the electronic and static permittivities, Born charges and optical vibrations at Γ", "method": {"name": "the dielectric response, starting from the crystal as relaxed in r²SCAN+D3", "program": "our DFT code", "run_in": "r²SCAN+D3, with HSE06's ε∞", "as_run": ["Our DFT code calculated the vibrations at Γ and the Born charges in r²SCAN+D3, from the forces and the Berry phases with atoms moved, for the relaxed crystal, in its magnetic order. Perturbation theory here doesn't take that functional with spin, so the electronic permittivity is HSE06's, on the same structure. In our tests HSE06's electronic permittivity was 5% below the measured one in MnO, and 7 to 25% below PBEsol+U's in four oxides."], "by_quantity": ["birefringence: HSE06, on the structure from r²SCAN+D3, of the electrons alone, at long wavelengths; in size", "electronic permittivity: HSE06, on the structure from r²SCAN+D3", "refractive index: HSE06, on the structure from r²SCAN+D3, of the electrons alone, at long wavelengths"], "in_general": "Perturbation theory gives the electronic permittivity and, except in most magnets, the Born charges. Where it can't take the ground state's functional, another stands in. Harmonic vibrations give the ions' part. Against measurements, r²SCAN's electronic permittivity was typically 5% off (HSE06's 2%), at worst 31% high or 66% low, and the top frequency 3%. Across 120 crystals, r²SCAN's static permittivity was typically 4% off below 20, and 21% above. Our DFT code gives the electrons' response and force constants. A repeat uses VASP. Our own scripts take slopes where runs give only forces or Berry phases, impose symmetry and sum rules, find the modes, and apply Gonze and Lee's formulas.", "caveats": ["This is the dense wolframite form. The usual form is in C2/m, and is calculated apart."]}, "notes": ["Our DFT code calculated the vibrations at Γ and the Born charges in r²SCAN+D3, from the forces and the Berry phases with atoms moved, for the relaxed crystal, in its magnetic order. Perturbation theory here doesn't take that functional with spin, so the electronic permittivity is HSE06's, on the same structure. In our tests HSE06's electronic permittivity was 5% below the measured one in MnO, and 7 to 25% below PBEsol+U's in four oxides."], "caution": "Some of these results are doubtful; see the notes after them.", "structure": {"cell": {"a": 4.719, "b": 5.697, "c": 4.932, "beta": 90.54}, "sites": [["Mn", "2e", 0, 0.1817, 0.25], ["Mo", "2f", 0.5, 0.6859, 0.25], ["O", "4g", 0.2437, 0.1214, 0.5984], ["O", "4g", 0.2825, 0.3946, 0.0575]], "relaxed_in": "r²SCAN+D3", "starting_structure": "a calculated one from the Materials Project"}, "values": {"electronic_permittivity": "6.35 (in HSE06, on the structure from r²SCAN+D3)", "static_permittivity": 17.5, "refractive_index": "2.52 (in HSE06, on the structure from r²SCAN+D3)", "birefringence": "0.286 (in HSE06, on the structure from r²SCAN+D3)", "lowest_optical_vibration_at_Γ_in_cm⁻¹": "113 (in r²SCAN+D3)", "highest_vibration_at_Γ_without_the_longitudinal_shift_in_cm⁻¹": "785 (in r²SCAN+D3)", "highest_vibration_at_Γ_with_the_longitudinal_shift_in_cm⁻¹": 847}, "notes_on_the_results": {"notes": ["Electronic permittivity ε∞, with the ions held: 5.56 along b, and from 6.52 to 6.98 in the plane of a and c, with a mean of 6.35. Well below the gap and above the vibrations, the mean gives a refractive index of 2.520, and the birefringence is 0.286.", "Born charges in e, as means over directions: Mn +2.61 (principal values +2.30, +2.40 and +3.13), Mo +6.45 (principal values +5.65, +5.70 and +8.00), O1 −2.01 (principal values −3.77, −1.30 and −0.96), O2 −2.52 (principal values −4.22, −2.37 and −0.96).", "Static permittivity, with the ions free and the cell held: 12.8 along b, and from 16.4 to 23.2 in the plane of a and c, with a mean of 17.5. Of the 11.1 that the ions add to the mean, 1.78 comes from the vibration at 248 cm⁻¹ (kinetic energy 64% O and 31% Mo), 1.73 from that at 541 cm⁻¹ (82% O and 18% Mo) and 1.69 from that at 275 cm⁻¹ (74% O and 16% Mo). The lowest vibration that adds 0.1 or more is at 161 cm⁻¹ (60% O and 35% Mn), and adds 1.01. The polar vibrations' mean frequency, weighted by what each adds and taken over inverse squares, is 269 cm⁻¹.", "Optical vibrations at Γ, without the longitudinal shift, run from 113 to 785 cm⁻¹, and number 33. The lowest one's kinetic energy is 67% Mo, 20% Mn and 13% O, and the highest one's 90% O. With the field that a long polar wave brings, the highest frequency in any direction is 847 cm⁻¹, and that vibration's kinetic energy is 79% O and 21% Mo.", "For comparison, the crystal was relaxed again and calculated wholly in PBEsol, with a U of 3.9 eV on Mn and 4.38 eV on Mo, without dispersion forces. Its volume there is 3.5% larger. That gives a mean electronic permittivity of 6.31 and a static one of 18.2, with the lowest vibration at 97 cm⁻¹."], "on_the_method": {"caveats": ["D3's coefficients change steeply with this crystal's size, which may have given it a false cell, energy, modulus or magnetic order."]}}, "run_times": {"this_calculation": ["Our DFT code, r²SCAN+D3 finite-difference Γ-point phonons with their ground state (24 atoms, 90 k-points, spin-polarised): 20 min on 16 vCPUs (Intel Xeon).", "Our DFT code, r²SCAN+D3 single point with Berry-phase polarisation, 19 runs (24 atoms, 224 k-points, spin-polarised): 1.7 to 12 min each on 16 vCPUs, summing to 89 min.", "Our DFT code, HSE06 single point (24 atoms, 36 k-points, spin-polarised): 85 s on 16 vCPUs (AMD EPYC).", "Our DFT code, HSE06 DFPT permittivity and Born charges with their ground state (24 atoms, 36 k-points, spin-polarised): 40 min on 32 vCPUs (AMD EPYC).", "Our DFT code, PBEsol+U single point (24 atoms, 36 k-points, spin-polarised): 17 s on 4 vCPUs (Intel Xeon).", "Our DFT code, PBEsol+U single point (24 atoms, 144 k-points, spin-polarised): 17 s on 16 vCPUs (AMD EPYC).", "Our DFT code, PBEsol+U relaxation (24 atoms, 36 k-points, spin-polarised, 8 steps): 13 s on 16 vCPUs (AMD EPYC).", "Our DFT code, PBEsol+U single point with band energies, 3 runs (24 atoms, 144 k-points, spin-polarised): from 12 s (bands at 20 k-points) to 22 s (bands at 94 k-points) on 16 vCPUs (AMD EPYC), summing to 55 s.", "Our DFT code, PBEsol+U DFPT Γ-point phonons, permittivity and Born charges with their ground state (24 atoms, 75 k-points, 144-point k-mesh for the field's response in a reduced basis, spin-polarised): 37 min on 16 vCPUs (Intel Xeon).", "Together these used 61 vCPU-hours."]}}